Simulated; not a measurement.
{"material": "an amorphous solid of 28.7% BaO, 27.9% Bi₂O₃, 43.3% SiO₂ by moles", "nominal_atomic_percent": {"Ba": 8.78, "Bi": 17.08, "O": 60.89, "Si": 13.24}, "how_its_cells_were_made": "The learned potential PET-MAD-S 1.6 cooled 6 melts of about 98 atoms (starting temperature 4200 to 4400 K) at 92 to 96 K/ps, with its pressure corrected to DFT's, to 45% of their starting temperature, and then to 300 K in a few ps. VASP, in r²SCAN+rVV10 without spin, then relaxed each glass's atoms and volume at 0 K. Springs kept the hot anions from pairing. So fast a quench leaves more disorder than a real glass has, and the composition may really crystallise or unmix.", "cell": "Number 3 of 6. One cell's values scatter about the glass's.", "atoms_in_the_cell": {"Ba": 8, "Bi": 16, "O": 58, "Si": 13}, "structure": {"method": "A learned potential's quench, last relaxed in r²SCAN+rVV10 by our DFT code.", "cubic_cell_side_angstrom": 11.631, "positions_angstrom": {"Ba": [[3.41, 4.36, 7.31], [2.56, 10.81, 2.98], [4.27, 1.03, 9.91], [0.36, 3.41, 4.44], [5.55, 10.09, 5.98], [9.92, 8.67, 10.82], [1.88, 7.34, 5.12], [1.13, 6.5, 1.43]], "Bi": [[8.92, 4.5, 1.9], [0.63, 2.81, 9.48], [2.68, 2.67, 1.77], [7.51, 7.9, 2.74], [8.48, 0.61, 9.0], [7.4, 4.56, 5.32], [1.44, 11.19, 7.55], [6.22, 9.06, 9.54], [3.01, 9.35, 11.09], [0.4, 6.42, 9.0], [6.04, 1.94, 3.08], [7.02, 4.57, 9.04], [7.73, 11.12, 0.8], [5.62, 5.89, 0.38], [0.74, 11.53, 11.38], [8.86, 1.04, 4.84]], "O": [[1.89, 4.73, 9.64], [0.53, 0.46, 1.93], [6.92, 2.11, 5.45], [9.76, 7.1, 8.69], [8.77, 5.96, 3.99], [9.91, 8.28, 3.94], [9.7, 3.25, 6.0], [4.41, 2.23, 6.12], [10.19, 6.72, 6.12], [6.49, 2.64, 9.96], [4.57, 4.64, 9.76], [7.51, 0.43, 3.31], [11.45, 6.07, 3.87], [4.34, 9.01, 8.33], [7.58, 3.56, 3.19], [3.29, 11.53, 6.56], [6.22, 1.8, 0.84], [1.97, 9.13, 7.1], [5.38, 5.17, 4.7], [8.23, 9.02, 1.2], [10.11, 1.8, 2.96], [7.98, 10.56, 10.36], [7.79, 6.04, 7.14], [4.55, 0.33, 4.35], [2.75, 11.41, 0.37], [11.43, 6.49, 10.92], [2.98, 8.51, 1.74], [6.15, 7.23, 10.54], [7.82, 6.27, 1.48], [8.48, 1.44, 11.14], [8.47, 8.56, 6.88], [3.01, 3.13, 11.32], [6.09, 3.63, 7.35], [4.2, 3.95, 2.62], [5.49, 7.62, 1.79], [8.77, 3.5, 8.52], [11.39, 4.08, 7.94], [2.71, 4.69, 4.81], [2.07, 1.99, 8.34], [7.76, 3.95, 0.19], [2.18, 1.53, 4.69], [3.57, 6.43, 3.15], [2.12, 7.85, 9.42], [10.53, 1.69, 8.17], [9.86, 11.36, 1.03], [10.6, 9.88, 5.92], [4.41, 8.81, 3.98], [5.16, 10.26, 10.82], [8.19, 11.01, 6.27], [0.69, 9.51, 0.02], [3.18, 6.84, 7.21], [3.32, 5.81, 0.11], [9.77, 10.44, 8.36], [0.73, 9.33, 3.99], [10.27, 10.94, 3.58], [1.16, 3.94, 2.0], [2.12, 10.9, 9.5], [6.07, 0.84, 7.72]], "Si": [[2.95, 8.2, 8.04], [3.22, 4.63, 10.63], [10.85, 9.6, 4.32], [10.13, 6.71, 4.48], [10.59, 0.39, 2.32], [9.03, 7.05, 7.27], [3.99, 4.99, 3.87], [10.04, 3.17, 7.58], [3.52, 1.04, 5.4], [4.14, 7.91, 2.69], [5.93, 2.09, 6.76], [7.24, 2.47, 11.39], [9.28, 9.99, 6.9]]}}, "density": {"method": "The volume that VASP's r²SCAN+rVV10 gave after the learned potential's quench.", "known_error": "It was 4% from the measured density (root mean square) in 45 oxide glasses and dense films.", "g_per_cm3": 6.05}, "thermal_conductivity": {"method": "Calculated by the harmonic theory of Allen and Feldman, in r²SCAN+rVV10 without spin, by our plane-wave PAW DFT code. That relaxed the cell's atoms again at its volume, to 0.003 eV/Å, and found its force constants by perturbation theory, at 500 eV and Γ. They were interpolated to 4×4×4 wavevectors, with the long-ranged forces of the Born charges. A mode's diffusivity sums its couplings to the others by the heat flux, and we gave that sum's delta function a Gaussian's standard deviation of 1 meV, which is four spacings of the lower half of the modes. The modes have Bose–Einstein statistics, and the structure is frozen at every temperature. Anharmonicity, the long free paths of sound waves, any electrons' heat and a film's interfaces are left out.", "known_error": "It usually reads low, and it failed its check on films. For about 55 bulk oxide glasses at room temperature, it gave a median 0.8 of the measured value, and 0.65 to 1.1 for eight in ten. About a quarter of those were measured as diffusivities, which we multiplied by our own heat capacities. For 19 oxide and nitride films the median was 0.8 too, but that range was 0.5 to 1.6, and it predicted the changes between one laboratory's films no better than assuming none. In–Zn and In–Ga–Zn oxides read 0.45 to 0.75, and no oxide of Hf or Zr could be checked. Other temperatures are nearly unchecked, and the cold values can be much lower still, as Si₃N₄'s was at 100 K.", "cautions": ["Some of these results are doubtful; see the notes after them."], "at_300_k_w_per_m_k": 0.442, "along_x_y_and_z_at_300_k_w_per_m_k": [0.41, 0.459, 0.457], "by_temperature_w_per_m_k": {"100 K": 0.277, "150 K": 0.346, "200 K": 0.39, "250 K": 0.42, "300 K": 0.442, "400 K": 0.471, "500 K": 0.488, "600 K": 0.499}, "notes_on_the_results": {"cautions": ["In this cell, some interpolated modes away from Γ are imaginary, and are left out."]}}, "dielectric_response": {"method": "Perturbation theory in r²SCAN+rVV10 by our DFT code, on a shifted 2×2×2 mesh, with the ions' part from the harmonic modes at Γ. One soft mode can dominate that part in a cell.", "known_error": "These weren't themselves checked against measurements. In 356 oxide cells both constants were a median 2% above those of a method in VASP, whose static constant erred by about 25% against measured oxides. That one was 1.6 to 1.8 times too high for five of nine films with much La or Zr, and only 0.4 to 0.6 of the four highest measured constants, those of Nb₂O₅, SrTa₂O₆, LaLuO₃ and a bismuth borate.", "electronic_dielectric_constant": 3.69, "static_dielectric_constant": 17.6, "mean_born_charges_e": {"Ba": 2.78, "Bi": 3.69, "O": -2.14, "Si": 3.28}}, "run_times": ["r²SCAN+rVV10 relaxation, perturbation theory with a field and Allen–Feldman sums in our DFT code (95 atoms): 479 s on 16 vCPUs (AMD EPYC)."]}